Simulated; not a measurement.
{"series": "Guests making the same hops into vacancies of amorphous W₂C, in which only the guest changes", "guest": "B", "host": "amorphous W₂C", "what": "One B atom on a site of W, hopping into a vacancy of that site's element beside it. A real glass needn't diffuse by vacancies, which can close up, above all when it's warm.", "method": "Plane-wave PAW DFT in our DFT code, in neutral cells at the host's own lattice, with a Gaussian smearing of 0.1 eV and no vibrational terms. r²SCAN relaxed the atoms to about 0.025 eV/Å, and ran climbing-image elastic bands to 0.06, at the one k-point (¼, ¼, ¼) and without the program's default test that a top has only one unstable direction. Its energies are single points with a search for lower electronic states, on a shifted 2×2×2 mesh, with a smooth cutoff centred on 510 eV, and are extrapolated to no smearing. PBEsol and RPBE have the same structures, scaled to the host's volume in that functional, with no relaxation or search of their own, so a very low barrier can come out negative. They start from r²SCAN's state, or for a foreign guest from V to Ni afresh, with a moment on it.", "search": "The learned potential PET-MAD-S 1.6 tried 24 random vacancies, each with up to three of its nearest like atoms. 24 stayed open at both ends of a hop with a barrier, and each took its easiest such hop. r²SCAN ran 12 of them for the host's own atom, and these are among those that it confirmed. So they aren't a fair sample of all its sites, and probably favour that atom over a guest. A guest starts from that atom's band. The potential also relaxed three bowed paths for it, and r²SCAN ran the lowest that went another way, if that was about as low. Other neighbours' hops, and the vacancy's way back round the guest, weren't tried.", "definitions": "The substitution energy is that of exchanging a host atom for the guest, with both elements as reservoirs. It and the binding count from any lower state to which the host relaxed once its atom was put back (host_settled_by_eV). A vacancy's formation energy is against its own element too. The binding is positive where the guest makes the vacancy cheaper to form. The barrier is the path's top over its start. The activation over the host's own atom is the guest's barrier, less that atom's on the same hop and less the binding. An element's reference is its crystal, relaxed in each functional: α-rhombohedral B; body-centred cubic W. A rate is (kT/h) exp(−barrier/kT), with that prefactor assumed, for a guest that is already at the start. It ignores the hop back, and so is no rate of diffusion. Neighbours lie within 0.45 Å of the sum of the two covalent radii. Charges and volumes are Bader's, and are null where the program warned of unstable basins at or beside the guest, and for Be, whose charges proved erratic. Moments are Hirshfeld's, and in a host that is otherwise no magnet a small one on the cell alone may be an artefact. atoms_near lists those within 3.6 Å of the guest, by their x, y and z from it in Å. band is at the one k-point, and gives each image's distance of the guest from its start in Å, and its energy in eV. Of the other bands, an unfinished one was usually stopped as too high, so its top is no saddle, and one to no well ends under 0.05 eV below its top. band's_warnings are the program's own codes. estimated_change_at_a_relaxed_volume_eV comes from the pressures and the bulk modulus, and isn't included in any value.", "lab_check": "This sort of host hasn't been checked. In metallic glasses, changes between guests in the main method's mean activation over the host's own atom missed those in measured activation energies of diffusion by 105% of their size.", "known_errors": "Sites differ, and one guest's barriers in one host scatter by a median 60% of their mean. A missed path leaves a barrier too high. Twice as many bowed paths from another seed moved 48 barriers by a mean of 0.000 eV (0.0% of their mean size). Going from the one k-point to the mesh moved 1309 barriers of voids and vacancies by a mean of 0.05 eV (5% of their mean size), and a 3×3×3 mesh then moved 16 voids' barriers by a mean of 0.02 eV (1% of their mean size). VASP's r²SCAN, on the same structures, differed from 23 barriers by a mean of 0.005 eV (0.5% of their mean size). The test of a top's order left 13 voids' barriers unchanged, 12 of them in metallic glasses. Three more, in trial cells of nitrides, gave no comparison, as the repeat found a lower start. No larger cell was tried.", "the_host": {"cells": "3 periodic cells with no surface, chosen from four or five for a low energy and no strong Bragg peak, though so small a cell can be partly ordered or demixed. Learned potentials quenched them from the melt (NEP89, under 1 GPa, at about 200 and 800 K/ps). The learned PET-MAD-S 1.6 annealed each briefly and kept whichever of 510 or more local disturbances, swaps of unlike atoms among them, lowered it, and r²SCAN relaxed it to about zero stress. Such a glass can still settle further, and a deposited film can be more porous, less pure or crystalline.", "atoms_in_a_cell": {"C": 36, "W": 72}, "in_r²SCAN_without_spin": {"density_g_cm3": 16.52, "one_cell's_rough_bulk_modulus_GPa": 310, "states_at_the_Fermi_level_per_eV_and_atom": 0.44, "mean_Bader_charges_e": {"C": -1.6, "W": 0.8}}}, "over_the_hops": {"on_W_sites": {"substitution_energy_eV": {"count": 4, "mean": {"r²SCAN": 0.92, "PBEsol": 1.05, "RPBE": 0.9}, "r²SCAN's_range": [-0.32, 1.69], "r²SCAN's_standard_error": 0.47, "methods'_agreement_beyond_0.05_eV": {"on_each_member's_sign": {"agree": 4, "disagree": 0}, "on_each_pair's_order": {"agree": 6, "disagree": 0}}}, "binding_to_the_vacancy_eV": {"count": 1, "mean": {"r²SCAN": -1.29, "PBEsol": -1.29, "RPBE": -1.19}, "methods'_agreement_beyond_0.05_eV": {"on_each_member's_sign": {"agree": 1, "disagree": 0}}}, "barrier_eV": {"count": 4, "mean": {"r²SCAN": 1.06, "PBEsol": 1.0, "RPBE": 1.03}, "r²SCAN's_range": [0.41, 1.63], "r²SCAN's_standard_error": 0.29, "methods'_agreement_beyond_0.05_eV": {"on_each_member's_sign": {"agree": 4, "disagree": 0}, "on_each_pair's_order": {"agree": 6, "disagree": 0}}}, "activation_over_the_host's_own_atom_eV": {"count": 1, "mean": {"r²SCAN": 1.72, "PBEsol": 1.7, "RPBE": 1.66}, "methods'_agreement_beyond_0.05_eV": {"on_each_member's_sign": {"agree": 1, "disagree": 0}}}}}, "hops": [{"hop": 1, "cell": 2, "between_sites_of": "W", "no_binding": "The guest's places with and without the vacancy are 2.1 Å apart, so the difference between two sites would count as binding.", "doubts": ["At the start, the guest lies over 1 Å from its place in the hop of the host's own atom.", "Some of these results are doubtful; see the notes after them."], "barrier_eV": {"r²SCAN": 1.63, "PBEsol": 1.48, "RPBE": 1.51}, "end_over_start_eV": {"r²SCAN": 0.59, "PBEsol": 0.51, "RPBE": 0.51}, "substitution_energy_eV": {"r²SCAN": 1.69, "PBEsol": 1.82, "RPBE": 1.68}, "barrier_of_the_host's_own_atom_eV": {"r²SCAN": 1.32, "PBEsol": 1.24, "RPBE": 1.26}, "vacancy's_formation_energy_with_no_guest_eV": {"r²SCAN": 1.78, "PBEsol": 2.27, "RPBE": 1.76}, "log10_of_the_hop's_rate_per_s": {"100 °C": {"r²SCAN": -9.1, "PBEsol": -7.1, "RPBE": -7.5, "spread": 2.0}, "400 °C": {"r²SCAN": 1.0, "PBEsol": 2.1, "RPBE": 1.9, "spread": 1.1}}, "in_r²SCAN": {"with_no_vacancy": {"distance_from_the_site_Å": 0.8, "neighbours": {"C": {"count": 3, "shortest_Å": 1.58, "mean_Å": 1.63}, "W": {"count": 4, "shortest_Å": 2.34, "mean_Å": 2.51}}, "charge_e": 1.61, "volume_Å³": 3.6, "moment_μB": 0.0}, "at_the_start": {"neighbours": {"C": {"count": 2, "shortest_Å": 1.52, "mean_Å": 1.53}, "W": {"count": 2, "shortest_Å": 2.27, "mean_Å": 2.27}}, "charge_e": 1.32, "volume_Å³": 5.2, "moment_μB": 0.0, "atoms_near": "C 0.41 -1.41 0.41; C 0.26 1.49 -0.28; W -1.80 -1.35 0.27; W -1.71 1.02 -1.09; W 0.67 1.49 -2.42; W -1.01 -1.13 -2.62; C 1.25 -0.44 -2.82; W -0.02 -2.10 2.38; W 2.22 2.38 -0.19; W 0.00 -3.31 -0.82; W -0.73 3.36 0.16; W 2.19 -2.62 0.60; C -3.43 -0.49 -0.83; C -1.88 -2.74 -1.36"}, "at_the_top": {"neighbours": {"W": {"count": 4, "shortest_Å": 2.2, "mean_Å": 2.35}}, "charge_e": -0.46, "volume_Å³": 12.4, "moment_μB": 0.0, "atoms_near": "C 0.86 1.51 -1.18; W -1.00 0.80 -1.79; W -1.09 -1.70 -0.92; W 0.53 -1.86 1.27; W -1.94 -0.42 1.77; C 0.75 -2.84 -0.45; C 1.71 1.44 2.18; C -0.45 3.03 1.02; W -2.36 2.20 0.84; W 0.22 0.02 3.42; C -2.75 -0.61 -1.94; W 2.55 -0.60 2.31; C -2.10 2.53 -1.32; C -0.76 -1.94 2.89"}, "moving_most_across_the_top": "the guest", "at_the_end": {"neighbours": {"C": {"count": 2, "shortest_Å": 1.58, "mean_Å": 1.58}, "W": {"count": 4, "shortest_Å": 2.29, "mean_Å": 2.47}}, "charge_e": 1.02, "volume_Å³": 6.2, "moment_μB": 0.0}, "jump_Å": 2.16, "neighbours_left_behind": 3, "other_atoms_that_moved_over_1_Å": [], "band": [[0.0, 0.0], [0.7, 1.17], [1.3, 1.5], [2.1, 0.55], [2.1, 0.43], [1.8, 0.79], [2.0, 0.87], [2.3, 1.36], [2.0, 1.19], [2.2, 0.81], [2.2, 0.58]], "band's_warnings": ["neb_end_point"], "other_bands'_tops_eV": ["2.05"], "moved_with_spin": false, "rise_in_the_cell's_pressure_from_start_to_top_GPa": 0.25, "estimated_change_at_a_relaxed_volume_eV": {"barrier": 0.01}}, "notes_on_the_results": {"doubts": ["At the end, the guest lies over 1 Å from its place in the hop of the host's own atom."]}}, {"hop": 2, "cell": 2, "between_sites_of": "W", "doubts": ["At the start, the guest lies over 1 Å from its place in the hop of the host's own atom."], "barrier_eV": {"r²SCAN": 1.45, "PBEsol": 1.36, "RPBE": 1.44}, "end_over_start_eV": {"r²SCAN": 0.32, "PBEsol": 0.25, "RPBE": 0.37}, "substitution_energy_eV": {"r²SCAN": -0.32, "PBEsol": -0.16, "RPBE": -0.29}, "binding_to_the_vacancy_eV": {"r²SCAN": -1.29, "PBEsol": -1.29, "RPBE": -1.19}, "activation_over_the_host's_own_atom_eV": {"r²SCAN": 1.72, "PBEsol": 1.7, "RPBE": 1.66}, "barrier_of_the_host's_own_atom_eV": {"r²SCAN": 1.02, "PBEsol": 0.95, "RPBE": 0.97}, "vacancy's_formation_energy_with_no_guest_eV": {"r²SCAN": -0.14, "PBEsol": 0.26, "RPBE": -0.09}, "log10_of_the_hop's_rate_per_s": {"100 °C": {"r²SCAN": -6.7, "PBEsol": -5.5, "RPBE": -6.5, "spread": 1.2}, "400 °C": {"r²SCAN": 2.3, "PBEsol": 2.9, "RPBE": 2.4, "spread": 0.6}}, "in_r²SCAN": {"with_no_vacancy": {"distance_from_the_site_Å": 0.7, "neighbours": {"W": {"count": 8, "shortest_Å": 2.28, "mean_Å": 2.49}}, "charge_e": -0.79, "volume_Å³": 10.0, "moment_μB": 0.0}, "at_the_start": {"neighbours": {"C": {"count": 1, "shortest_Å": 1.59, "mean_Å": 1.59}, "W": {"count": 5, "shortest_Å": 2.28, "mean_Å": 2.32}}, "charge_e": -0.05, "volume_Å³": 8.6, "moment_μB": 0.0, "atoms_near": "C 1.53 -0.43 0.09; W 1.06 -0.06 -2.02; W 0.44 -1.18 1.91; W 1.35 1.80 0.50; W -0.99 1.75 -1.15; W -1.49 0.95 1.62; C -0.59 2.63 0.85; C 0.20 -1.98 -2.37; C -2.63 -1.71 -0.67; C -0.83 -2.82 1.29; W -3.26 0.19 -0.58; W -1.71 -1.20 -2.60; W 3.08 -0.03 1.49; C 0.14 1.78 -2.92; W -2.65 -1.78 1.39"}, "at_the_top": {"neighbours": {"C": {"count": 2, "shortest_Å": 1.63, "mean_Å": 1.73}, "W": {"count": 3, "shortest_Å": 2.14, "mean_Å": 2.38}}, "charge_e": 0.46, "volume_Å³": 8.1, "moment_μB": 0.0, "atoms_near": "C 1.46 0.46 0.57; C 0.10 -1.01 -1.53; W 1.14 0.92 -1.56; W 0.18 -0.18 2.31; W -1.84 -0.21 -1.94; C -1.00 -1.90 1.98; C -2.84 -0.76 -0.05; W -1.13 2.66 -0.65; W 1.14 2.60 1.03; W -1.74 -2.54 0.03; W -1.70 1.94 2.32; W 1.99 -1.91 -2.16; W 3.48 -0.13 -0.47; W -2.85 -0.84 2.01; C 0.04 2.71 -2.37"}, "moving_most_across_the_top": "the guest", "at_the_end": {"neighbours": {"C": {"count": 2, "shortest_Å": 1.61, "mean_Å": 1.62}, "W": {"count": 6, "shortest_Å": 2.47, "mean_Å": 2.66}}, "charge_e": 0.89, "volume_Å³": 6.4, "moment_μB": 0.0}, "jump_Å": 2.56, "neighbours_left_behind": 3, "other_atoms_that_moved_over_1_Å": [], "band": [[0.0, 0.0], [0.1, 0.1], [0.7, 0.8], [1.1, 1.34], [1.4, 1.2], [1.7, 0.97], [2.0, 0.8], [2.3, 0.44], [2.6, 0.31]], "other_bands'_tops_eV": ["1.34"], "moved_with_spin": false, "rise_in_the_cell's_pressure_from_start_to_top_GPa": -0.35, "estimated_change_at_a_relaxed_volume_eV": {"barrier": -0.03}}}, {"hop": 3, "cell": 3, "between_sites_of": "W", "no_binding": "The guest's places with and without the vacancy are 1.9 Å apart, so the difference between two sites would count as binding.", "doubts": ["At the start, the guest lies over 1 Å from its place in the hop of the host's own atom.", "Some of these results are doubtful; see the notes after them."], "barrier_eV": {"r²SCAN": 0.75, "PBEsol": 0.78, "RPBE": 0.75}, "end_over_start_eV": {"r²SCAN": -0.07, "PBEsol": 0.01, "RPBE": -0.03}, "substitution_energy_eV": {"r²SCAN": 0.73, "PBEsol": 0.84, "RPBE": 0.71}, "barrier_of_the_host's_own_atom_eV": {"r²SCAN": 0.36, "PBEsol": 0.34, "RPBE": 0.36}, "vacancy's_formation_energy_with_no_guest_eV": {"r²SCAN": 1.84, "PBEsol": 2.07, "RPBE": 1.82}, "log10_of_the_hop's_rate_per_s": {"100 °C": {"r²SCAN": 2.8, "PBEsol": 2.3, "RPBE": 2.7, "spread": 0.5}, "400 °C": {"r²SCAN": 7.5, "PBEsol": 7.3, "RPBE": 7.5, "spread": 0.2}}, "in_r²SCAN": {"with_no_vacancy": {"distance_from_the_site_Å": 0.8, "neighbours": {"C": {"count": 1, "shortest_Å": 1.57, "mean_Å": 1.57}, "W": {"count": 4, "shortest_Å": 2.25, "mean_Å": 2.32}}, "charge_e": 0.15, "volume_Å³": 8.5, "moment_μB": 0.0}, "at_the_start": {"neighbours": {"C": {"count": 1, "shortest_Å": 1.54, "mean_Å": 1.54}, "W": {"count": 4, "shortest_Å": 2.21, "mean_Å": 2.3}}, "charge_e": 0.2, "volume_Å³": 9.8, "moment_μB": 0.0, "atoms_near": "C -0.34 -1.20 -0.90; W 0.42 2.16 -0.12; W 0.89 0.21 -2.11; W 2.14 0.46 0.83; W -1.82 0.53 -1.37; C 2.78 -0.30 -1.04; C 1.49 0.48 2.80; W 2.45 -2.26 0.03; W -1.71 -2.82 -0.47; C 1.37 2.33 -1.96; C -2.33 1.45 2.05; W -2.35 2.54 0.31; C 1.10 -3.04 1.37; W 0.44 -2.79 -2.10"}, "at_the_top": {"neighbours": {"W": {"count": 3, "shortest_Å": 2.13, "mean_Å": 2.18}}, "charge_e": -0.5, "volume_Å³": 13.1, "moment_μB": 0.0, "atoms_near": "W 1.46 1.46 -0.50; W -1.11 -0.52 -1.77; W -1.48 1.71 -0.11; C -1.50 0.62 1.68; C 0.15 -2.18 -1.78; W 1.60 -0.73 -2.44; W 2.95 -0.36 0.50; W -2.92 -0.77 0.80; C 2.22 -0.36 2.42; C -0.31 3.15 -1.11; W -0.37 2.24 2.48; W 0.05 1.94 -2.89; C 2.17 1.46 -2.39"}, "moving_most_across_the_top": "the guest", "at_the_end": {"neighbours": {"C": {"count": 1, "shortest_Å": 1.7, "mean_Å": 1.7}, "W": {"count": 5, "shortest_Å": 2.16, "mean_Å": 2.34}}, "charge_e": -0.18, "volume_Å³": 9.6, "moment_μB": 0.0}, "jump_Å": 2.47, "neighbours_left_behind": 4, "other_atoms_that_moved_over_1_Å": [], "band": [[0.0, 0.0], [0.3, 0.29], [0.9, 0.31], [1.2, 0.67], [1.8, -0.22], [2.0, 0.11], [2.5, -0.13]], "band's_warnings": ["neb_end_point"], "other_bands'_tops_eV": ["0.86 (unfinished)"], "moved_with_spin": false, "rise_in_the_cell's_pressure_from_start_to_top_GPa": 0.52, "estimated_change_at_a_relaxed_volume_eV": {"barrier": 0.02}}, "notes_on_the_results": {"doubts": ["At the end, the guest lies over 1 Å from its place in the hop of the host's own atom."]}}, {"hop": 4, "cell": 3, "between_sites_of": "W", "no_binding": "The guest's places with and without the vacancy are 1.3 Å apart, so the difference between two sites might count as binding.", "doubts": ["At the start, the guest lies over 1 Å from its place in the hop of the host's own atom."], "barrier_eV": {"r²SCAN": 0.41, "PBEsol": 0.37, "RPBE": 0.4}, "end_over_start_eV": {"r²SCAN": -0.24, "PBEsol": -0.42, "RPBE": -0.25}, "substitution_energy_eV": {"r²SCAN": 1.6, "PBEsol": 1.71, "RPBE": 1.5}, "barrier_of_the_host's_own_atom_eV": {"r²SCAN": 0.66, "PBEsol": 0.6, "RPBE": 0.65}, "vacancy's_formation_energy_with_no_guest_eV": {"r²SCAN": 0.94, "PBEsol": 1.28, "RPBE": 0.91}, "log10_of_the_hop's_rate_per_s": {"100 °C": {"r²SCAN": 7.3, "PBEsol": 7.9, "RPBE": 7.4, "spread": 0.6}, "400 °C": {"r²SCAN": 10.0, "PBEsol": 10.4, "RPBE": 10.1, "spread": 0.4}}, "in_r²SCAN": {"with_no_vacancy": {"distance_from_the_site_Å": 0.5, "neighbours": {"C": {"count": 2, "shortest_Å": 1.59, "mean_Å": 1.68}, "W": {"count": 3, "shortest_Å": 2.27, "mean_Å": 2.29}}, "charge_e": 0.63, "volume_Å³": 6.1, "moment_μB": 0.0}, "at_the_start": {"neighbours": {"C": {"count": 1, "shortest_Å": 1.49, "mean_Å": 1.49}, "W": {"count": 5, "shortest_Å": 2.25, "mean_Å": 2.32}}, "charge_e": 0.2, "volume_Å³": 8.3, "moment_μB": 0.0, "atoms_near": "C -1.40 -0.26 0.42; W 1.87 0.70 1.04; W -0.04 -1.67 1.60; W -1.07 -1.61 -1.30; W 1.49 -1.74 -0.50; W -0.76 1.07 1.97; C 2.36 0.12 -0.88; W -0.11 3.18 -0.26; C 0.32 2.40 -2.13; W -3.04 -1.24 1.09; W 2.28 2.25 -1.37; C 1.24 1.55 3.00"}, "at_the_top": {"neighbours": {"C": {"count": 1, "shortest_Å": 1.5, "mean_Å": 1.5}, "W": {"count": 5, "shortest_Å": 2.24, "mean_Å": 2.51}}, "charge_e": 0.44, "volume_Å³": 8.7, "moment_μB": 0.0, "atoms_near": "C -0.90 -1.00 0.66; W 0.31 2.22 -0.09; W -0.32 0.42 2.20; W -0.57 -2.24 -1.09; W 2.30 0.02 1.20; C 0.79 1.72 -2.06; C 2.69 -0.64 -0.69; W 0.45 -2.24 1.76; C -0.44 2.50 1.89; W 1.98 -2.54 -0.30; W 2.71 1.52 -1.22; C -2.45 0.78 -2.21; W -2.62 -1.92 1.27"}, "moving_most_across_the_top": "the guest", "at_the_end": {"neighbours": {"C": {"count": 2, "shortest_Å": 1.63, "mean_Å": 1.7}, "W": {"count": 4, "shortest_Å": 2.42, "mean_Å": 2.42}}, "charge_e": 0.51, "volume_Å³": 7.0, "moment_μB": 0.0}, "jump_Å": 2.25, "neighbours_left_behind": 4, "other_atoms_that_moved_over_1_Å": [], "band": [[0.0, 0.0], [0.3, 0.15], [0.8, 0.37], [1.6, 0.2], [2.3, -0.23], [2.3, -0.28], [2.2, -0.33]], "other_bands'_tops_eV": ["0.37"], "moved_with_spin": false, "rise_in_the_cell's_pressure_from_start_to_top_GPa": -0.38, "estimated_change_at_a_relaxed_volume_eV": {"barrier": -0.02}}}], "run_times": ["r²SCAN relaxations and elastic bands in our DFT code, for a hop into a vacancy, 4 runs (107 atoms): 27 to 54 s each on one H200.", "searches for lower electronic states, and single points in r²SCAN, PBEsol and RPBE, in our DFT code, 7 runs (107 to 108 atoms): 27 to 97 s each on one H200.", "a search for paths on the learned potential PET-MAD-S 1.6, 4 runs (107 atoms): 490 to 877 s each on 4 vCPUs (AMD EPYC).", "r²SCAN relaxations and elastic bands in our DFT code, for a hop into a vacancy, 4 runs (107 atoms): 41 to 88 s each on one H100.", "searches for lower electronic states, and single points in r²SCAN, PBEsol and RPBE, in our DFT code, 8 runs (107 to 108 atoms): 30 to 96 s each on one H100.", "r²SCAN relaxations in our DFT code, of a guest on the host's site, 4 runs (108 atoms): 179 to 408 s each on 8 vCPUs (AMD EPYC, Intel Xeon).", "r²SCAN relaxation of an element's crystal in our DFT code, 2 runs (1 to 12 atoms): 8 to 9 s each on 8 vCPUs (AMD EPYC).", "PBEsol relaxation of an element's crystal in our DFT code, 2 runs (1 to 12 atoms): 7 s each on 8 vCPUs (AMD EPYC).", "RPBE relaxation of an element's crystal in our DFT code, 2 runs (1 to 12 atoms): 7 to 8 s each on 8 vCPUs (AMD EPYC)."]}